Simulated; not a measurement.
{"formula": "Sr4Zn3F14", "space_group": "P-62m", "property": "Seebeck coefficient against doping and temperature", "of": {"carriers": "holes"}, "method": {"name": "Boltzmann equation at a constant relaxation time, on r²SCAN's bands with spin–orbit coupling", "program": "The DFT code and BoltzTraP2 26.3.1"}, "notes": ["BoltzTraP2 interpolated the bands from 130 k-points that symmetry leaves distinct, and misses further points near the edges by about 1 meV.", "Each mass is that of one parabolic band with as many holes and the same conductivity or Seebeck coefficient.", "The values without an axis are for grains of all orientations side by side.", "While one sign of carrier conducts, the coefficient depends on how the relaxation time changes with energy, and not on its length. The second set of values has scattering in proportion to the density of states, which in doped crystals missed measurements by more, nearly always falling short, and sometimes had the wrong sign.", "Doping only moves the Fermi level in the static crystal's bands, which is crude at 10²¹ per cm³. Phonon drag and polarons are left out, and whether the crystal can be so doped or so heated isn't calculated.", "The remaining notes are on the crystal's structure and ground state.", "The gap of a halide in r²SCAN is typically 25 to 35% too narrow, by our tests."], "caution": "Some of these results are doubtful; see the notes after them.", "structure": {"cell": {"a": 6.763, "c": 7.115}, "sites": [["Sr", "2c", "1/3", "2/3", 0], ["Sr", "2e", 0, 0, 0.2382], ["Zn", "3g", 0.4582, 0, 0.5], ["F", "2d", "1/3", "2/3", 0.5], ["F", "3f", 0.7333, 0, 0], ["F", "3g", 0.7586, 0, 0.5], ["F", "6i", 0.3903, 0, 0.2325]], "relaxed_in": "r²SCAN", "starting_structure": "a measured one from the Crystallography Open Database"}, "values": {"net_doping_per_cm3": [1e+18, 1e+19, 1e+20, 1e+21], "seebeck_coefficient_microvolt_per_K": {"300 K": [818, 620, 422, 222], "600 K": [854, 656, 457, 256], "900 K": [865, 667, 468, 267]}, "seebeck_coefficient_with_scattering_by_density_of_states_microvolt_per_K": {"300 K": [862, 663, 466, 272], "600 K": [909, 711, 512, 311], "900 K": [906, 708, 509, 306]}, "seebeck_coefficient_by_axis_microvolt_per_K": {"a": {"300 K": [847, 648, 450, 252], "600 K": [880, 681, 483, 281], "900 K": [884, 685, 486, 284]}, "c": {"300 K": [781, 583, 384, 178], "600 K": [789, 590, 391, 185], "900 K": [794, 596, 396, 191]}}, "conductivity_over_relaxation_time_1e18_per_ohm_m_s": {"300 K": [0.0018, 0.018, 0.18, 1.7], "600 K": [0.0016, 0.016, 0.16, 1.6], "900 K": [0.0015, 0.015, 0.15, 1.5]}, "conductivity_over_relaxation_time_by_axis_1e18_per_ohm_m_s": {"a": {"300 K": [0.0015, 0.015, 0.15, 1.5], "600 K": [0.0017, 0.017, 0.17, 1.7], "900 K": [0.0018, 0.018, 0.18, 1.8]}, "c": {"300 K": [0.0023, 0.023, 0.23, 2.1], "600 K": [0.0014, 0.014, 0.13, 1.2], "900 K": [0.00092, 0.0092, 0.091, 0.82]}}, "fermi_level_below_the_valence_band_top_eV": {"300 K": [-0.2, -0.14, -0.08, -0.01], "600 K": [-0.43, -0.31, -0.19, -0.06], "900 K": [-0.67, -0.49, -0.31, -0.12]}, "conductivity_mass_in_electron_masses": {"300 K": [16, 16, 16, 16], "600 K": [18, 18, 18, 18], "900 K": [19, 19, 19, 19]}, "seebeck_mass_in_electron_masses": {"300 K": [12, 12, 12, 12], "600 K": [8.1, 8.1, 8.1, 7.7], "900 K": [5.9, 5.9, 5.9, 5.6]}, "highest_power_factor_over_relaxation_time_1e10_W_per_m_K2_s": {"300 K": 8.4, "600 K": 10, "900 K": 10}, "doping_at_that_power_factor_per_cm3": {"300 K": 1e+21, "600 K": 1e+21, "900 K": 1e+21}, "seebeck_coefficient_at_that_power_factor_microvolt_per_K": {"300 K": 222, "600 K": 256, "900 K": 267}, "gap_of_these_bands_eV": 5.64}, "ground_state": {"method": "r²SCAN", "program": "dft", "energy_above_hull_meV_per_atom": 6, "magnetic_order": "none"}, "notes_on_the_results": {"notes": ["The holes are so heavy that they may hop rather than move in bands, which the calculation assumes.", "The bands have a gap of 5.64 eV, against a gap of 5.65 eV without spin–orbit coupling.", "Within 0.3 eV of their top, the valence bands have maxima at A (one valley) and at A (one valley, 0.03 eV lower). Valleys with a barrier of under 15 meV between them count as one.", "The highest power factor is sought among the dopings of 10¹⁷ to 10²¹ per cm³ that give the coefficient the carriers' own sign, and leave the Fermi level within 0.5 eV of the gap. At 300, 600 and 900 K it is still rising at one of those limits.", "The remaining notes are on the crystal's structure and ground state.", "The crystal's relaxation began in space group Cm with 21 atoms in the primitive cell, and ended within 0.03 Å of the higher symmetry of space group P-62m."], "on_the_method": {"known_error": "In our only tests with gaps over 1 eV in r²SCAN, on three oxides and TiCoSb, whose gaps reach 2.2 eV, it fell short of all 14 measured coefficients, typically by a third."}}, "run_times": {"this_property": ["r²SCAN+SOC single point with band energies, 3 runs (21 atoms, 36 k-points): from 68 s (bands at 41 k-points) to 3.1 min (bands at 81 k-points) on 16 vCPUs (AMD EPYC), summing to 5.6 min.", "BoltzTraP2, band interpolation and Boltzmann transport (21 atoms, 28 bands, 130 irreducible k-points): 8 s on 4 vCPUs (AMD EPYC).", "BoltzTraP2, band interpolation and search for valleys (21 atoms, 28 bands, 130 irreducible k-points): 2 s on 4 vCPUs (AMD EPYC).", "Together these used 91 vCPU-minutes."]}}